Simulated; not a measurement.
{"formula": "LiNiPa2S5", "space_group": "Cmc2_1", "property": "relaxed structure and formation energy", "method": {"name": "r²SCAN", "program": "dft", "known_error": "On compounds of Pa to Cm in our tests, with or without rVV10, it missed over 50 measured formation enthalpies by 0.07 to 0.08 eV per atom and 147 volumes by 2.2% on average. Its competing phases and elements may have used any of our builds. Put on one zero, their energies agreed within 0.13 meV per atom in nine of ten, but about one magnetic run in fifty ended in another state."}, "notes": ["A learned potential took the relaxation's first steps, and DFT finished it. No distortion of lower symmetry was looked for, except any that an order of spins or orbitals brings, so the crystal may be unstable against one.", "The values with spin–orbit coupling rest on a further run, with no atom moved and the spins started along c. All the others leave it out. With Pa to Cm we haven't tested the coupling's effect on the formation energy against measurement, and it can differ much between functionals and between programs.", "The hull is built from a list of measured and predicted phases of these elements, in the same method. Most of those were relaxed by a learned potential and then loosely by DFT, which in a few left the potential's cell as it was.", "In our tests the cohesive energies of 22 transition metals missed by 0.4 eV per atom on average, and a compound carries its elements' errors in proportion.", "In our tests the cohesive energies of Th to Cm missed by up to 1 eV per atom.", "The states at the Fermi level are averaged over about 0.1 eV.", "A label such as Pa1 counts that element's sites, in the structure's order.", "Our list of phases has no other structure of this formula, so none was compared.", "Few compounds of Pa have been made, so a missing competing phase is likelier than usual.", "A partly filled 5f shell has several states in r²SCAN, and a calculation can end in one that is up to 0.1 eV per atom above the lowest, with another gap and another ranking of the magnetic orders.", "The moments on protactinium are the spins alone, without the orbital moment, which opposes the spin and is usually as large or larger. The real moments on protactinium, and their order, may be quite different, or they may vanish.", "Protactinium has no stable isotope, so this crystal is radioactive.", "r²SCAN puts the filled 5f levels of protactinium too high and the empty ones too low, which can close a gap, and then makes its magnetic order unreliable.", "r²SCAN can give a metal moments that are too large, or that the real one lacks, and can choose the wrong order."], "structure": {"cell": {"a": 3.729, "b": 15.636, "c": 11.361}, "sites": [["Li", "4a", 0, 0.1712, 0], ["Ni", "4a", 0, 0.4534, 0.3803], ["Pa", "4a", 0, 0.1202, 0.3146], ["Pa", "4a", 0, 0.1233, 0.6686], ["S", "4a", 0, 0.0085, 0.9739], ["S", "4a", 0, 0.3044, 0.6595], ["S", "4a", 0, 0.3153, 0.328], ["S", "4a", 0, 0.3325, 0.9911], ["S", "4a", 0, 0.4944, 0.7064]], "relaxed_in": "r²SCAN", "before_relaxation": {"source": "a calculated one from the Alexandria database", "space_group": "Cmc2_1", "cell": {"a": 3.736, "b": 15.57, "c": 11.297}, "sites": [["Li", "4a", 0, 0.1719, 0], ["Ni", "4a", 0, 0.4528, 0.3816], ["Pa", "4a", 0, 0.1182, 0.3154], ["Pa", "4a", 0, 0.1219, 0.6691], ["S", "4a", 0, 0.009, 0.9766], ["S", "4a", 0, 0.3041, 0.6609], ["S", "4a", 0, 0.3138, 0.3277], ["S", "4a", 0, 0.3343, 0.9912], ["S", "4a", 0, 0.4929, 0.707]]}}, "values": {"formation_energy_eV_per_atom": -1.584, "energy_above_hull_meV_per_atom": 42, "cohesive_energy_eV_per_atom": 5.33, "band_gap_eV": 0.0, "states_at_fermi_level_per_eV_per_atom": 0.47, "unenhanced_sommerfeld_coefficient_mJ_per_K2_per_mol_of_atoms": 1.11, "density_g_per_cm3": 6.9, "volume_Å3_per_atom": 18.4, "magnetic_order": "ferromagnetic", "kind_of_order_is_decided_in_this_method": true, "net_moment_μB_per_formula_unit": 1.24, "formation_energy_with_spin_orbit_eV_per_atom": -1.589, "band_gap_with_spin_orbit_eV": 0.0, "states_at_fermi_level_with_spin_orbit_per_eV_per_atom": 0.61, "dimensions_of_bonding": 3, "is_polar": true, "nearest_neighbours_Å": {"Ni–S": 2.14, "Li–S": 2.52, "Pa–S": 2.71}, "neighbours": {"Li": "6 S at 2.52 to 2.71 Å [LiS₆ octahedron, angles 83 to 103°]", "Ni": "4 S (1 at 2.14, 2 at 2.23 and 1 at 2.24 Å), 2 Li at 3.02 Å and 4 Pa (2 at 3.27 and 2 at 3.29 Å) [NiS₄ tetrahedron, angles 97 to 114°]", "Pa1 and Pa2": "8 S at 2.71 to 3.06 Å and 2 Ni at 3.27 to 3.29 Å [more S from 3.91 Å]", "S1": "2 Ni at 2.23 Å (114° apart), 1 Li at 2.56 Å and 2 Pa at 2.71 and 3.02 Å", "S2": "2 Li at 2.63 Å and 3 Pa (2 at 2.82 and 1 at 2.83 Å)", "S3": "1 Ni at 2.24 Å, 2 Li at 2.71 Å and 3 Pa (2 at 2.77 and 1 at 3.06 Å)", "S4": "1 Li at 2.52 Å and 4 Pa (2 at 2.83 and 2 at 2.84 Å)", "S5": "1 Ni at 2.14 Å and 4 Pa (2 at 2.78 and 2 at 2.86 Å)"}, "shortest_distances_of_other_pairs_Å": {"Li–Pa": 3.66, "Li–Li": 3.73, "Ni–Ni": 3.73, "Pa–Pa": 3.73}, "lowest_mixture_of_other_formulas": [{"formula": "Ni3Pa6S14", "space_group": "P3", "share_of_atoms": 0.383, "formation_energy_eV_per_atom": -1.632, "structure_is_from": "Alexandria"}, {"formula": "LiPa8S17", "space_group": "C2/m", "share_of_atoms": 0.289, "formation_energy_eV_per_atom": -1.899, "structure_is_by_analogy": true}, {"formula": "Li3PaS4", "space_group": "P2/c", "share_of_atoms": 0.267, "formation_energy_eV_per_atom": -1.694, "structure_is_from": "Alexandria"}, {"formula": "Ni", "share_of_atoms": 0.061}], "energy_above_that_mixture_meV_per_atom": 42}, "notes_on_the_results": {"notes": ["Through its 6 S, Li shares edges with 2 Li, 2 Ni and 6 Pa, and corners with 6 Pa. Through its 4 S, Ni shares edges with 2 Li and 4 Pa, and corners with 2 Ni (Ni–S–Ni 114°) and 3 Pa. Through its 8 S, Pa1 shares faces with 3 Pa, edges with 3 Li, 2 Ni and 3 Pa, and corners with 3 Li, 1 Ni and 4 Pa. Through its 8 S, Pa2 shares faces with 3 Pa, edges with 3 Li, 2 Ni and 3 Pa, and corners with 3 Li, 2 Ni and 4 Pa.", "The formation energy is relative to bcc Li, ferromagnetic fcc Ni, tetragonal Pa and orthorhombic S₈.", "In its magnetic order, a distortion shifts atoms by up to 0.03 Å, which is averaged out in the structure that is given. Before that averaging, half of Pa2 has 8 S at 2.78 to 3.05 Å and half has 8 S at 2.76 to 3.00 Å; half of Pa1 has 8 S at 2.70 to 3.07 Å and half has 8 S at 2.71 to 3.04 Å."]}, "run_times": {"relaxation_and_ground_state": ["The learned potential PET-OMat, first guess at the structure, which DFT may not use (18 atoms): 6 s on 4 vCPUs (AMD EPYC).", "r²SCAN single point, 2 runs (18 atoms): 29 s (144 k-points, light settings) and 76 s (48 k-points, spin-polarised) on 4 vCPUs (Intel Xeon).", "r²SCAN single point, 13 runs (spin-polarised): from 20 s (18 atoms, 144 k-points, light settings) to 1.9 min (36 atoms, 160 k-points) on 16 vCPUs, summing to 10 min.", "r²SCAN relaxation, 2 runs (18 atoms, spin-polarised, 7 steps): 68 s (120 k-points) and 1.7 min (144 k-points) on 16 vCPUs (Intel Xeon).", "r²SCAN single point, 5 runs (spin-polarised, light settings): from 79 s to 4.1 min (both of those: 36 atoms, 72 k-points) on 16 vCPUs, summing to 12 min.", "r²SCAN single point with band energies (18 atoms, 320 k-points, bands at 201 k-points, spin-polarised): 1.8 min on 16 vCPUs (Intel Xeon).", "r²SCAN single point with density of states (18 atoms, 81 k-points, 648-point k-mesh for the density of states, spin-polarised): 48 s on 16 vCPUs (Intel Xeon).", "r²SCAN+SOC single point with density of states (18 atoms, 81 k-points, 648-point k-mesh for the density of states): 4.9 min on 16 vCPUs (Intel Xeon).", "Together these used 8.9 vCPU-hours."]}}